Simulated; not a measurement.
{"formula": "Cs2AtBr7", "space_group": "I4/mmm", "property": "effective masses", "method": {"name": "r²SCAN+rVV10 without spin–orbit coupling or phonons, as the bare bands' conductivity masses, averaged over each edge's carriers at 300 K", "program": "The DFT code and BoltzTraP2 26.3.1", "known_error": "Without spin–orbit coupling, masses in compounds of Tl, Pb, Bi, Po or At can be far off, and in our tests on two lead chalcogenides were about four times the measured ones or more."}, "notes": ["A carrier's mass is the harmonic mean over directions.", "The distance to the next band is the least at one k-point, among the states within 0.1 eV of the edge.", "Spin–orbit coupling on its heavy atoms can change the masses markedly.", "Values are capped at 50 mₑ. A heavier mass is only rough, and the interpolation's noise can make it far too light.", "Coordinates of k are in the reciprocal axes of the conventional cell.", "The remaining notes are on the crystal's structure and ground state.", "Nearly all the compounds of At from which the hull is built are copies of like elements' compounds, so a missing competing phase is likelier than usual.", "Spin–orbit coupling, left out unless a result names it, is strong in At. In our r²SCAN tests it raised four astatides' formation energies by 0.2 eV per At atom, lowered KAtF₄'s by as much, and narrowed the astatides' gaps by up to 0.9 eV.", "The gap of a halide in r²SCAN+rVV10 is typically 25 to 35% too narrow, by our tests.", "With spin–orbit coupling a gap in r²SCAN+rVV10 is usually too narrow, so it needn't be nearer the real one than the gap without."], "structure": {"cell": {"a": 8.404, "c": 11.776}, "sites": [["Cs", "4d", 0, 0.5, 0.25], ["At", "2a", 0, 0, 0], ["Br", "2b", 0, 0, 0.5], ["Br", "4e", 0, 0, 0.2823], ["Br", "8h", 0.2311, 0.2311, 0]], "relaxed_in": "r²SCAN+rVV10", "starting_structure": "a guess, made by putting other elements into another crystal's structure, with its cell estimated from like compounds, by learned potentials and a fit to DFT's volumes"}, "values": {"electron_mass_mₑ": 0.37, "electron_masses_by_direction_mₑ": {"in the ab plane": 1.8, "along c": 0.14}, "electron_density_of_states_mass_mₑ": 7.6, "effective_density_of_conduction_states_at_300_K_per_cm3": 5.3e+20, "conduction_bottom_at": "zone-boundary point k = (0.5, 0, 0.5)", "distance_to_the_next_conduction_band_eV": 0.0, "hole_mass_mₑ": 0.29, "hole_masses_by_direction_mₑ": {"in the ab plane": "over 50", "along c": 0.096}, "hole_density_of_states_mass_mₑ": 5.1, "effective_density_of_valence_states_at_300_K_per_cm3": 2.9e+20, "valence_top_at": "zone-boundary point k = (0.5, 0, 0.5)", "distance_to_the_next_valence_band_eV": 0.3}, "ground_state": {"method": "r²SCAN+rVV10", "program": "dft", "energy_above_hull_meV_per_atom": 63, "magnetic_order": "none"}, "notes_on_the_results": {"notes": ["Two bands meet at the conduction bottom, to within 5 meV.", "Holes, whose edge lies at the zone-boundary point k = (0.5, 0, 0.5): 82 mₑ in the ab plane and 0.096 along c, with a harmonic mean of 0.29. Their density-of-states mass, with all bands and valleys, is 5.11 mₑ. At the edge's own wavevector, the next band lies 0.35 eV lower. Among the states within 0.1 eV of the edge, that vertical distance falls to about 0.30 eV."]}, "run_times": {"this_property": ["r²SCAN+rVV10 single point with band energies, 2 runs (10 atoms, 3×3×3 k-mesh): 30 s (bands at 18 k-points) and 30 s (bands at 2 k-points) on 4 vCPUs (Intel Xeon).", "r²SCAN+rVV10 single point with band energies, 5 runs (10 atoms, 3×3×3 k-mesh): from 24 s (bands at 112 k-points) to 64 s (bands at 320 k-points) on 16 vCPUs, summing to 3.5 min.", "BoltzTraP2, band interpolation and Boltzmann transport (10 atoms, 5 bands, 629 irreducible k-points): 8 s on 4 vCPUs (AMD EPYC).", "Together these used 60 vCPU-minutes."]}}